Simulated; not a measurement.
{"formula": "YMn7O12", "space_group": "Im-3", "property": "relaxed structure and formation energy", "method": {"name": "r²SCAN", "program": "dft", "known_error": "On oxides and halides in our tests, it missed measured formation enthalpies by 0.07 eV per atom and volumes by 1% on average. Its competing phases and elements may have used any of our builds. Put on one zero, their energies agreed within 0.13 meV per atom in nine of ten, but about one magnetic run in fifty ended in another state."}, "notes": ["A learned potential took the relaxation's first steps, and DFT finished it. No distortion of lower symmetry was looked for, except any that an order of spins or orbitals brings, so the crystal may be unstable against one.", "The hull is built from a list of measured and predicted phases of these elements, in the same method. Most of those were relaxed by a learned potential and then loosely by DFT, which in a few left the potential's cell as it was.", "In our tests the cohesive energies of 22 transition metals missed by 0.4 eV per atom on average, and a compound carries its elements' errors in proportion.", "The states at the Fermi level are averaged over about 0.1 eV.", "A label such as Mn1 counts that element's sites, in the structure's order.", "Our list of phases has no other structure of this formula, so none was compared.", "Without a U, r²SCAN can turn an insulating oxide or halide with moments into a metal.", "r²SCAN can give a metal moments that are too large, or that the real one lacks, and can choose the wrong order.", "r²SCAN's large moments on Mn made several metals' volumes over 5% too large in our tests."], "caution": "Some of these results are doubtful; see the notes after them.", "structure": {"cell": {"a": 7.403}, "sites": [["Y", "2a", 0, 0, 0], ["Mn", "6b", 0, 0.5, 0.5], ["Mn", "8c", 0.25, 0.25, 0.25], ["O", "24g", 0, 0.1736, 0.3049]], "relaxed_in": "r²SCAN", "before_relaxation": {"source": "a calculated one from the Open Quantum Materials Database", "space_group": "Im-3", "cell": {"a": 7.449}, "sites": [["Y", "2a", 0, 0, 0], ["Mn", "6b", 0, 0.5, 0.5], ["Mn", "8c", 0.25, 0.25, 0.25], ["O", "24g", 0, 0.1741, 0.3039]]}}, "values": {"formation_energy_eV_per_atom": -2.295, "energy_above_hull_meV_per_atom": 45, "cohesive_energy_eV_per_atom": 5.34, "band_gap_eV": 0.0, "states_at_fermi_level_per_eV_per_atom": 0.16, "unenhanced_sommerfeld_coefficient_mJ_per_K2_per_mol_of_atoms": 0.38, "density_g_per_cm3": 5.45, "volume_Å3_per_atom": 10.14, "magnetic_order": "ferromagnetic", "kind_of_order_is_decided_in_this_method": true, "net_moment_μB_per_formula_unit": 28.0, "dimensions_of_bonding": 3, "is_polar": false, "nearest_neighbours_Å": {"Mn–O": 1.93, "Y–O": 2.6}, "neighbours": {"Y": "12 O at 2.60 Å [YO₁₂ icosahedron]", "Mn1": "4 O at 1.93 Å [MnO₄ square, angles 83 to 97°]", "Mn2": "6 O at 1.98 Å [MnO₆ octahedron]", "O": "3 Mn (1 at 1.93 and 2 at 1.98 Å) and 1 Y at 2.60 Å"}, "shortest_distances_of_other_pairs_Å": {"Y–Mn": 3.21, "Mn–Mn": 3.21}, "lowest_mixture_of_other_formulas": [{"formula": "Mn3O4", "space_group": "I4_1/amd", "share_of_atoms": 0.438, "formation_energy_eV_per_atom": -2.083}, {"formula": "YMn2O5", "space_group": "Pbam", "share_of_atoms": 0.4, "formation_energy_eV_per_atom": -2.731, "structure_is_from": "the Materials Project"}, {"formula": "Mn5O8", "space_group": "C2/m", "share_of_atoms": 0.163, "formation_energy_eV_per_atom": -2.068, "structure_is_from": "the Materials Project"}], "energy_above_that_mixture_meV_per_atom": 45}, "notes_on_the_results": {"notes": ["Through its 12 O, Y shares faces with 8 Mn, and edges with 6 Mn. Through its 4 O, Mn1 shares edges with 2 Y, and corners with 8 Mn (Mn–O–Mn 110°). Through its 6 O, Mn2 shares faces with 2 Y, and corners with 12 Mn (Mn–O–Mn 110 to 139°).", "The formation energy is relative to hcp Y (ferromagnetic in r²SCAN, unlike the real metal; the moments lower that metal by about 40 meV per Y atom), antiferromagnetic δ-Mn (lower in r²SCAN than its usual form) and O₂ molecules.", "The relaxed crystal is itself among the listed phases, one built by analogy.", "The Mn ions lie on a symmetry axis and, by a rough count from the net moment, may have their d level partly filled, and no run started from a Jahn–Teller distortion that alternates from ion to ion. So r²SCAN could have missed a gap that needs such a distortion, or an order of the orbitals or charges."]}, "run_times": {"relaxation_and_ground_state": ["r²SCAN single point, 4 runs (20 atoms, spin-polarised): from 10 s (5×5×5 k-mesh, light settings) to 13 s (6×6×6 k-mesh, light settings) on 4 vCPUs (AMD EPYC), summing to 47 s.", "r²SCAN single point, 9 runs (spin-polarised): from 8 s (20 atoms, 5×5×5 k-mesh, light settings) to 41 s (40 atoms, 108 k-points, light settings) on 16 vCPUs, summing to 3.2 min.", "r²SCAN relaxation, 3 runs (spin-polarised): from 14 s (20 atoms, 6×6×6 k-mesh, 5 steps) to 1.7 min (40 atoms, 96 k-points, 8 steps) on 16 vCPUs (AMD EPYC), summing to 2.4 min.", "r²SCAN single point with band energies, 2 runs (20 atoms, 8×8×8 k-mesh, spin-polarised): 12 s (bands at 12 k-points) and 19 s (bands at 64 k-points) on 16 vCPUs (AMD EPYC).", "Together these used 1.7 vCPU-hours."]}}